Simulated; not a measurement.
{"formula": "CuCrRhSe4", "space_group": "Imma", "property": "band gap", "method": {"name": "HSE06, without phonons or spin–orbit coupling", "program": "dft", "known_error": "In our tests HSE06 left no gap in two magnets that are measured to have one of about 1 eV or more."}, "notes": ["The calculation keeps the crystal's symmetry, so it could miss a gap that needs orbitals or charges to order, or atoms to pair.", "The remaining notes are on the crystal's structure and ground state.", "Without a U, r²SCAN can turn an insulating sulfide or selenide with moments into a metal, as r²SCAN did GaV₄S₈ in our tests, though most such metals had no gap in HSE06 either.", "r²SCAN can give a metal moments that are too large, or that the real one lacks, and can choose the wrong order."], "structure": {"cell": {"a": 7.188, "b": 7.431, "c": 10.303}, "sites": [["Cu", "4e", 0, 0.25, 0.6294], ["Cr", "4c", 0.25, 0.25, 0.25], ["Rh", "4a", 0, 0, 0], ["Se", "8h", 0, 0.0143, 0.2424], ["Se", "8i", 0.2324, 0.25, 0.0059]], "relaxed_in": "r²SCAN", "starting_structure": "a calculated one from the Materials Project"}, "values": {"band_gap_eV": 0.0}, "ground_state": {"method": "r²SCAN", "program": "dft", "energy_above_hull_meV_per_atom": 7, "band_gap_eV": 0.0, "magnetic_order": "ferromagnetic"}, "notes_on_the_results": {"notes": ["Neither spin has a gap at the Fermi level in HSE06."]}, "run_times": {"this_property": ["HSE06 single point with band energies (14 atoms, 4×4×4 k-mesh, bands at 3 k-points, spin-polarised): 2.0 min on 16 vCPUs (AMD EPYC).", "HSE06 single point with band energies (14 atoms, 4×4×4 k-mesh, bands at 3 k-points, spin-polarised): 80 s on 32 vCPUs (AMD EPYC).", "PBEsol+U single point, 6 runs (14 atoms, 2×2×2 k-mesh, spin-polarised): 9 to 11 s each on 4 vCPUs (AMD EPYC), summing to 58 s.", "PBEsol+U search for the lowest filling of the orbitals (14 atoms, 2×2×2 k-mesh, spin-polarised, light settings): 11 s on 4 vCPUs (AMD EPYC).", "Together these used 79 vCPU-minutes."]}}